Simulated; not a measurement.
{"formula": "AgGaSiSe4", "space_group": "I-4", "property": "point defect", "of": {"defect": "V on Ga's site"}, "method": {"name": "r²SCAN+rVV10 supercell at one k-point, searched from several starting structures in PBEsol, corrected for its size, and set against HSE06's band edges", "program": "VASP 6.6.1, with our DFT code for the band edges and the permittivity, and pydefect 0.10.1 for the correction", "known_error": "Twenty-nine levels of Ti to Cu, nearly all in tetrahedral semiconductors, were 0.2 eV from measured ones on average, but both in gaps of over 3.5 eV were 0.8 too high; formation energies were 0.5 eV off for Schottky and Frenkel pairs, nearly all in halides, and a like calculation of neutral oxygen vacancies was 0.8 eV off."}, "notes": ["Charges from +2 to −4 were calculated, in a supercell of 56 atoms whose images lie 11.5 Å apart. There, at one mean-value k-point, away from Γ, VASP relaxed 37 defect structures with PBEsol, and then, with r²SCAN+rVV10, the best at each charge that the defect held. A relaxation stops, often at its first step in the second functional, once it is predicted to gain under 4 meV more in the first or 8 meV in the second, and that gain is counted. One that runs out of steps may have up to 50 meV left. The size correction (after Kumagai and Oba) uses a static permittivity of 9.3 to 10.0 by axis.", "Where V has a partly filled d or f shell, its levels are less sure, since r²SCAN misplaces such a shell.", "The remaining notes are on the crystal's structure and ground state.", "r²SCAN+rVV10 puts Cu's and Ag's filled d levels too high, so such a compound's gap is typically 0.6 to 1.1 eV too narrow, and can close."], "caution": "Some of these results are doubtful; see the notes after them.", "values": {"host_band_gap_eV": 2.64, "stable_charges": [1, 0, -1], "transition_levels": [{"charges": "+1/0", "above_valence_band_eV": 0.49, "below_conduction_band_eV": 2.15}, {"charges": "0/-1", "above_valence_band_eV": 1.77, "below_conduction_band_eV": 0.87}], "formation_energy_with_fermi_level_at_valence_band_top_eV": {"+2": 0.4, "+1": 0.21, "0": 0.71, "-1": 2.48, "-2": 5.39, "-3": 7.91, "-4": 10.92}, "formation_energy_with_fermi_level_in_mid_gap_eV": 0.71, "growth_for_these_energies": {"favours_the_defect": "most", "chemical_potentials_from_elements_at_0_K_eV": {"V": -1.94, "Ga": -1.28}, "in_equilibrium_with": ["solid SiSe₂ (structure by analogy)", "solid V₅Se₈ from the Materials Project", "solid V₃Se₄ from the Materials Project", "solid Ag₈SiSe₆ from Alexandria"]}, "unpaired_electrons": {"+1": 1, "0": 2, "-1": 3}, "capture_of_a_carrier": {"charge_before": -1, "captures": "hole", "zero_phonon_line_eV": 1.78, "relaxation_energy_eV": 0.36, "mean_phonon_energy_meV": 23, "huang_rhys_factor": 16.0, "classical_barrier_to_nonradiative_capture_eV": 1.38, "emission_peak_if_radiative_eV": 1.41, "emission_width_at_300_K_eV": 0.33}}, "structure": {"cell": {"a": 5.749, "c": 10.253}, "sites": [["Ag", "2a", 0, 0, 0], ["Ga", "2c", 0, 0.5, 0.25], ["Si", "2b", 0, 0, 0.5], ["Se", "8g", 0.2146, 0.2336, 0.6346]], "relaxed_in": "r²SCAN+rVV10", "starting_structure": "a guess, made by putting other elements into a structure that a learned potential had relaxed, and scaling its cell"}, "ground_state": {"method": "r²SCAN+rVV10", "program": "our DFT code", "energy_above_hull_meV_per_atom": 0, "magnetic_order": "none"}, "notes_on_the_results": {"notes": ["Aligned by the mean electrostatic potential, HSE06's valence-band top lies 0.38 eV below r²SCAN+rVV10's, and its conduction-band bottom 0.24 eV above r²SCAN+rVV10's, whose gap is 2.02 eV with the supercell's settings. Unless it is said below, a deep level stays put while those edges move, so its depth changes by that edge's shift.", "At a charge of +1, with one unpaired electron and 73% of the atoms' spin on one V, it has 4 Se at 2.38 Å, where Ga had 4 Se at 2.43 Å. At a charge of 0, with two unpaired electrons and 90% of the atoms' spin on one V, it has 4 Se at 2.45 Å, where Ga had 4 Se at 2.43 Å. At a charge of −1, with three unpaired electrons and 93% of the atoms' spin on one V, it has 4 Se at 2.53 Å, where Ga had 4 Se at 2.43 Å, and lies 0.3 Å off the site.", "At a charge of −1 the defect can capture a hole from the valence-band top, which frees 1.78 eV. The atoms then move, by 5.0 amu^½ Å in mass-weighted distance, and give 0.36 eV to phonons, so the emission peaks at 1.41 eV. Of that relaxation, 0.06 eV is the correction for the cell's size, mostly for the ions' polarisation beyond it. The motion and its forces are only those within the cell. By the forces that set off that motion, the phonons' mean energy is 23 meV, and so the Huang–Rhys factor is 16. That makes the band 0.21 eV wide at half its height in the cold, and 0.33 eV at 300 K. The two states' parabolas cross 1.4 eV up, which is the classical barrier to capture without light. Any error in HSE06's gap passes into these energies. Stiff modes rule the phonons' mean energy, so the Huang–Rhys factor is a lower bound. This isn't the light of a transition within V's own d or f shells, which wasn't calculated. In our tests in GaN, this method's emission peaks were 0.15 to 0.9 eV too low.", "With the Fermi level less than 0.16 eV below the conduction-band bottom its energy is below zero, so it would form until it had pushed the Fermi level back.", "The size correction reaches 1.5 eV, so the energy at a charge of −4 is less sure. Only the nearest neighbours are listed, so longer bonds may be left out. HSE06 often makes so wide a gap too narrow, by a few tenths of an eV or, in the widest, by over 2 eV, so levels may lie further from one edge or both than is given, and one just inside the true gap may be missed. The edges' error also passes into the formation energies of charged states, and of those with a shallow or localised carrier."]}, "run_times": {"this_property": ["Our DFT code, r²SCAN single point, 2 runs (7 atoms): 9 s (4×4×4 k-mesh) and 13 s (245 k-points) on 4 vCPUs (AMD EPYC).", "Our DFT code, r²SCAN single point with band energies, 2 runs (7 atoms, 4×4×4 k-mesh): 8 s (bands at 13 k-points) and 14 s (bands at 63 k-points) on 4 vCPUs (AMD EPYC).", "Our DFT code, HSE06 single point with band energies (7 atoms, 4×4×4 k-mesh, bands at 3 k-points): 2.2 min on 16 vCPUs (Intel Xeon).", "Our DFT code, r²SCAN single point with band energies (7 atoms, 5×5×5 k-mesh, bands at 4 k-points): 14 s on 4 vCPUs (Intel Xeon).", "Our DFT code, r²SCAN DFPT Γ-point phonons, permittivity and Born charges with their ground state (7 atoms, 5×5×5 k-mesh, further k-points of its own for the field's response): 51 s on 16 vCPUs (Intel Xeon).", "pydefect, finite-size charge corrections, 41 runs: 1 to 3 s each on 4 vCPUs, summing to 90 s.", "Its runs, timed or not, include those on the perfect crystal, and any on an element, but not those behind its hull of competing phases."]}}